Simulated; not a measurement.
{"formula": "YCrS3", "space_group": "Pnma", "property": "a calculation that gave no result", "of": {"calculation": "magnetocrystalline anisotropy", "settings": {"functional": "r2SCAN", "self-consistent": false}}, "method": {"name": "magnetocrystalline anisotropy, for the crystal as relaxed in r²SCAN", "program": "dft"}, "notes": ["The remaining notes are on the crystal's structure and ground state.", "r²SCAN can choose the wrong magnetic order, or give one to a crystal that really has none."], "caution": "The crystal's structure or ground state is in some doubt; see the notes after the results.", "structure": {"cell": {"a": 6.785, "b": 9.063, "c": 6.201}, "sites": [["Y", "4c", 0.1023, 0.25, 0.4594], ["Cr", "4a", 0, 0, 0], ["S", "4c", 0.4679, 0.25, 0.6268], ["S", "8d", 0.1876, 0.5582, 0.6778]], "relaxed_in": "r²SCAN", "starting_structure": "a calculated one from the Alexandria database"}, "ground_state": {"method": "r²SCAN", "program": "dft", "energy_above_hull_meV_per_atom": 19, "magnetic_order": "ferromagnetic", "kind_of_order_is_decided_in_this_method": false}, "notes_on_the_results": {"notes": ["The anisotropy is not settled, since spin–orbit coupling cants the spins or mixes the levels too strongly for second variation to hold. Second variation gives K = 54.71 MJ/m³, which isn't given as a value. Spin–orbit coupling is added to the collinear state by second variation. In r²SCAN the spin moments within atomic spheres are Cr 2.73 μB. The net spin moment gives μ₀M = 0.37 T. Without spin–orbit coupling, and on a rough k-mesh, the gap is about 0.9 eV. The finest k-mesh has 432 points, with 207 empty bands and a smearing of 0.05 eV.", "The remaining notes are on the crystal's structure and ground state.", "The magnetic order is undecided, since the lowest states are too close to rank with confidence.", "The gap depends on the order: in r²SCAN and on the same k-points, another state, with opposed spins and no net moment, has a gap that is 0.23 eV wider.", "Without a U, the gap in r²SCAN of a compound with moments on an open d shell can be several times too narrow."]}, "run_times": {"this_calculation": ["r²SCAN single point with force-theorem magnetic anisotropy, 2 runs (20 atoms, 54 k-points, spin-polarised): 45 s and 2.6 min (432-point k-mesh for the non-self-consistent bands) on 16 vCPUs (AMD EPYC).", "pymatgen, Ewald sums of magnetic dipoles: 1 s on 4 vCPUs (Intel Xeon).", "Together these used 54 vCPU-minutes."]}}